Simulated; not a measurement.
{"material": "amorphous Al₂O₃", "defect": "Sn in place of Al", "method": "These results are calculated by density functional theory, in the hybrid HSE06 unless a key names another functional. The film is modelled by 6 periodic cells, with no surface, which were chosen from 8 for a low energy and a wide gap. First the learned potential PET-MAD-S 1.6 quenched them from the melt at about 60 K/ps, with springs to keep hot anions from pairing. r²SCAN then aged each by keeping whichever of over 100 local disturbances lowered it, and r²SCAN+rVV10 relaxed it to zero stress. Plain r²SCAN then relaxed its atoms once more. Each site is a random Al atom of a cell. The film only relaxes about the defect, and isn't melted or annealed with it, so an impurity that was there during growth may be bonded otherwise. Our plane-wave PAW DFT code relaxed each charge at fixed volume and spin, first in r²SCAN (500 eV) from distorted starts and from the neighbouring charges' structures, and then in HSE06 (450 eV) from the best of those, at the k-point (¼, ¼, ¼), with Γ too for the band edges. Spin–orbit coupling and zero-point motion are left out. Charged cells have Kumagai and Oba's correction, and vertical levels that of Gake et al., both in our own code, with the film's dielectric constants from perturbation theory in r²SCAN, at Γ in one to three of its cells.", "known_error": "In our tests, mostly on vacancies, H and main-group guests in oxides and nitrides, a site's thermodynamic level in HSE06 moved by 0.05 eV in VASP at the same structures (root mean square), by 0.2 in a cell four times as large, and by 0.2 with 60% more starts, which moved a mean of six sites by 0.1. Most hardly moved, and a few by 1 eV or more. Those starts moved HSE06's vertical levels by 0.4 eV, and formation energies in both HSE06 and r²SCAN by 0.2, apart from two sites in Si₃N₄. Where we compared them, HSE06's gaps of such cells lay from about 1.5 eV under measured ones (SiO₂ and AlN) to about 1 over (Nb₂O₅), so whether a level near an edge is in a real film's gap isn't settled.", "check_against_measurements": "In HSE06, eleven vertical levels in amorphous oxides were 0.9 eV from measured absorption, photoemission and detrapping energies (root mean square), which misses our bar of 0.6, though an absorption also has the attraction that these leave out. The error in a change was 1.2 eV, against 2.1 for predicting none. HSE06's thermodynamic levels in two silicate glasses failed against redox potentials in melts: under 80% of pairs were in order, and changes were worse than predicting none. A melt compensates each charge and these cells don't, and the errors follow the defect's charge, by about 1 eV for each unit.", "definitions": "A level is the Fermi level at which two relaxed charges are equal in energy, whatever barrier lies between them. A vertical level keeps the atoms of its first charge, and has no attraction between electron and hole. Each method's edges are its own highest filled and lowest empty levels of the same cell with nothing added. They can be tail states, and they and the film's own traps can lie on the miscoordinated atoms that a fast quench leaves. U is the level at which a charge gains an electron less that at which it loses one. It is given only at sites where every carrier is on or beside the defect, and the spin on the Sn changes in both steps with no bond between anions made or broken, so its mean needn't be the difference of the mean levels. A carrier counts as spread if under about half of it lies in a sphere of 15 atoms' volume. So small a cell can't hold a shallow, hydrogen-like state. A state with no unpaired electron is spin-restricted. Each method has its own state of each charge, which is the lowest that it found, except that one with a spread carrier has to be 0.7 eV lower to count, and one with a carrier trapped elsewhere 0.5 eV. Charges that weren't tried can be lower, as the film itself can trap further carriers. A bond is any contact within 0.45 Å of the covalent radii's sum that no third atom bridges at over 80°. Formation energies have the Fermi level at the method's own valence edge, and exchange atoms with grey Sn and fcc Al. They leave out what the glass itself gained, where undoing the defect shows a gain. If the Sn held all the change, its formal valence would be the charge plus 3. An atom's spin or share is that in its Voronoi cell.", "charges_tried": ["+1", "0", "−1"], "site": "4 of 6", "place_angstrom": [7.27, 2.22, 7.83], "bonds_of_the_Al_that_was_there_in_r2scan": "O at 1.81, O at 1.82, O at 1.82, O at 1.88, O at 1.95 Å", "the_host_cells_atoms_by_number_of_bonds_in_r2scan": {"Al": {"4": 21, "5": 19, "6": 4}, "O": {"2": 3, "3": 55, "4": 8}}, "structure_before_relaxing_made_from_the_r2scan_host": {"lattice_angstrom": [[10.424, -0.027, -0.093], [-0.027, 10.313, 0.183], [-0.093, 0.183, 10.787]], "positions_angstrom": {"Al1": [9.85, 7.89, 7.23], "Al2": [8.38, 10.27, 3.46], "Al3": [8.18, 6.14, 5.24], "Al4": [0.93, 5.05, 7.98], "Al5": [5.69, 5.9, 3.45], "Al6": [1.79, 2.8, 6.66], "Al7": [2.08, 7.62, 9.2], "Al8": [0.08, 8.21, 1.06], "Al9": [9.79, 3.28, 1.02], "Al10": [8.71, 2.98, 4.95], "Al11": [10.12, 2.55, 9.22], "Al12": [8.47, 6.77, 2.45], "Al13": [10.08, 0.54, 0.66], "Al14": [3.24, 4.98, 10.33], "Al15": [7.33, 9.26, 1.21], "Al16": [2.07, 2.69, 1.3], "Al17": [3.7, 8.1, 3.71], "Al18": [0.57, 10.31, 8.27], "Al19": [4.55, 8.71, 7.82], "Al20": [1.11, 3.77, 4.0], "Al21": [7.0, 4.53, 1.14], "Al22": [0.56, 6.94, 4.16], "Al23": [3.09, 0.66, 7.78], "Al24": [1.94, 8.87, 6.0], "Al25": [5.42, 0.74, 9.89], "Al26": [2.8, 9.81, 0.2], "Al27": [8.32, 0.25, 6.35], "Al28": [4.83, 7.76, 10.85], "Al29": [5.78, 5.76, 9.36], "Al30": [1.36, 9.85, 2.83], "Al31": [8.49, 5.01, 8.98], "Al32": [4.83, 2.98, 2.82], "Al33": [5.96, 4.3, 5.68], "Al34": [7.58, 2.14, 2.01], "Al35": [8.29, 9.9, 9.42], "Al36": [4.92, 10.07, 2.38], "Al37": [0.58, 5.84, 0.12], "Al38": [6.44, 8.54, 5.09], "Al39": [7.16, 7.53, 7.83], "Al40": [3.32, 6.19, 6.44], "Al41": [2.79, 5.4, 2.52], "Al42": [4.75, 3.17, 8.2], "Al43": [2.83, 1.24, 3.98], "O44": [5.56, 4.17, 3.92], "O45": [1.97, 10.01, 4.57], "O46": [4.52, 1.31, 3.33], "O47": [7.72, 4.46, 5.35], "O48": [6.88, 5.97, 2.14], "O49": [10.33, 3.52, 5.09], "O50": [4.58, 10.24, 8.76], "O51": [5.96, 8.41, 6.79], "O52": [3.22, 9.2, 2.4], "O53": [8.24, 1.85, 3.64], "O54": [3.39, 2.39, 7.51], "O55": [9.81, 0.73, 9.14], "O56": [4.82, 5.53, 5.99], "O57": [9.09, 9.28, 0.43], "O58": [5.7, 8.5, 1.32], "O59": [8.51, 8.28, 8.72], "O60": [3.24, 8.37, 10.4], "O61": [0.69, 3.5, 2.28], "O62": [7.19, 5.14, 10.3], "O63": [3.4, 7.29, 7.88], "O64": [0.7, 7.7, 10.39], "O65": [2.95, 3.34, 10.73], "O66": [8.33, 1.98, 6.3], "O67": [3.35, 9.64, 6.79], "O68": [8.52, 3.22, 8.68], "O69": [0.81, 8.07, 2.81], "O70": [9.85, 5.92, 7.98], "O71": [3.28, 3.71, 2.51], "O72": [7.43, 0.41, 7.87], "O73": [9.67, 6.57, 1.18], "O74": [8.33, 7.39, 6.39], "O75": [7.07, 5.76, 8.03], "O76": [0.75, 3.31, 8.11], "O77": [4.43, 4.73, 8.86], "O78": [4.77, 5.8, 0.14], "O79": [2.07, 4.93, 6.65], "O80": [6.86, 10.19, 10.44], "O81": [9.73, 9.74, 6.96], "O82": [2.08, 0.24, 9.22], "O83": [9.32, 6.28, 3.92], "O84": [8.41, 3.87, 1.92], "O85": [2.13, 5.55, 0.95], "O86": [8.74, 1.76, 0.73], "O87": [8.11, 8.49, 2.66], "O88": [1.13, 9.77, 0.95], "O89": [5.97, 3.09, 6.9], "O90": [7.7, 9.79, 5.05], "O91": [1.84, 5.76, 9.33], "O92": [1.09, 8.53, 7.98], "O93": [2.3, 2.68, 4.87], "O94": [6.9, 0.36, 2.12], "O95": [0.58, 2.12, 0.19], "O96": [2.08, 1.26, 2.37], "O97": [9.89, 4.59, 10.34], "O98": [0.5, 7.74, 5.73], "O99": [5.18, 9.02, 3.98], "O100": [2.96, 7.53, 5.2], "O101": [1.43, 1.04, 6.93], "O102": [5.89, 2.27, 9.2], "O103": [5.72, 7.63, 9.23], "O104": [1.58, 5.5, 3.81], "O105": [10.02, 0.15, 2.51], "O106": [4.37, 0.39, 0.47], "O107": [6.69, 6.85, 4.54], "O108": [6.06, 3.04, 1.57], "O109": [4.11, 6.49, 2.99], "Sn110": [7.27, 2.22, 7.83]}}, "gap_in_hse06_ev": 5.44, "gap_in_r2scan_ev": 4.34, "levels": [{"charges": "+1/0", "above_valence_edge_in_hse06_ev": 4.02, "below_conduction_edge_in_hse06_ev": 1.41, "above_valence_edge_in_r2scan_ev": 3.06}, {"charges": "0/−1", "above_valence_edge_in_hse06_ev": 2.73, "below_conduction_edge_in_hse06_ev": 2.71, "above_valence_edge_in_r2scan_ev": 1.96}, {"charges": "+1/−1", "above_valence_edge_in_hse06_ev": 3.38, "below_conduction_edge_in_hse06_ev": 2.06, "above_valence_edge_in_r2scan_ev": 2.51}], "vertical_levels": [{"from_charge": "+1", "to_charge": "0", "above_valence_edge_in_hse06_ev": 5.38, "below_conduction_edge_in_hse06_ev": 0.06}, {"from_charge": "0", "to_charge": "+1", "above_valence_edge_in_hse06_ev": 2.23, "below_conduction_edge_in_hse06_ev": 3.2}, {"from_charge": "0", "to_charge": "−1", "above_valence_edge_in_hse06_ev": 5.41, "below_conduction_edge_in_hse06_ev": 0.02}, {"from_charge": "−1", "to_charge": "0", "above_valence_edge_in_hse06_ev": 1.09, "below_conduction_edge_in_hse06_ev": 4.34}], "u_by_charge_in_hse06_ev": {"0": -1.29}, "states_in_hse06": [{"charge": "+1", "unpaired_electrons": 0, "lowest_of_the_charges_tried_at_fermi_levels": "below 3.38 eV", "formation_energy_in_r2scan_ev": 3.24, "correction_included_in_hse06_ev": 0.44, "bonds_of_the_added_Sn": "O at 1.94, O at 1.98, O at 1.98, O at 2.02, O at 2.04 Å", "unpaired_electrons_tried_in_either_method": [0], "starts": {"HSE06": 1, "r²SCAN": 9}, "largest_force_ev_per_angstrom": 0.031, "relaxed_positions_of_atoms_that_moved_over_0.15_angstrom": {"O68": [8.63, 3.29, 8.76], "O72": [7.42, 0.24, 7.8]}}, {"charge": "0", "unpaired_electrons": 1, "carriers": "on or beside the defect", "formation_energy_in_r2scan_ev": 6.29, "bonds_of_the_added_Sn": "O at 2.04, O at 2.08, O at 2.17, O at 2.17, O at 2.27 Å", "atoms_with_most_spin": [{"atom": "Sn110", "spin": 0.39}, {"atom": "O89", "spin": 0.21, "from_the_added_atom_angstrom": 2.0, "bonds": "Al at 1.71, Sn at 2.04 Å"}, {"atom": "O68", "spin": 0.12, "from_the_added_atom_angstrom": 2.2, "bonds": "Al at 1.76, Al at 1.79, Sn at 2.17 Å"}], "other_minima": [{"uncorrected_energy_over_this_in_hse06_ev": 0.31, "unpaired_electrons": 1}], "unpaired_electrons_tried_in_either_method": [1], "starts": {"HSE06": 2, "r²SCAN": 15}, "largest_force_ev_per_angstrom": 0.01, "relaxed_positions_of_atoms_that_moved_over_0.15_angstrom": {"Al14": [3.21, 5.18, 10.41], "Al33": [5.78, 4.08, 5.56], "Al42": [4.06, 3.09, 9.16], "O44": [5.46, 4.22, 3.79], "O47": [7.58, 4.4, 5.34], "O49": [10.18, 3.7, 4.95], "O54": [3.38, 2.38, 7.74], "O66": [8.55, 1.95, 6.26], "O68": [8.63, 3.27, 8.78], "O89": [5.71, 2.45, 6.08], "O102": [5.56, 2.26, 9.45], "Sn110": [6.98, 2.4, 7.68]}}, {"charge": "−1", "unpaired_electrons": 0, "carriers": "on or beside the defect", "lowest_of_the_charges_tried_at_fermi_levels": "above 3.38 eV", "formation_energy_in_r2scan_ev": 8.26, "correction_included_in_hse06_ev": 0.1, "bonds_of_the_added_Sn": "O at 2.15, O at 2.19, O at 2.21, O at 2.40 Å", "unpaired_electrons_tried_in_either_method": [0, 2], "starts": {"HSE06": 1, "r²SCAN": 32}, "largest_force_ev_per_angstrom": 0.027, "relaxed_positions_of_atoms_that_moved_over_0.15_angstrom": {"Al3": [8.07, 6.15, 5.08], "Al5": [5.74, 6.69, 2.77], "Al6": [1.94, 2.8, 6.76], "Al10": [8.57, 3.02, 4.76], "Al12": [8.65, 6.85, 2.4], "Al14": [3.23, 5.16, 10.45], "Al17": [3.46, 8.28, 3.74], "Al21": [6.81, 4.56, 1.43], "Al25": [5.45, 0.58, 9.86], "Al26": [2.81, 9.68, 0.29], "Al29": [5.84, 5.64, 9.47], "Al31": [8.5, 4.98, 9.17], "Al32": [4.87, 2.98, 2.98], "Al33": [5.73, 4.53, 4.9], "Al42": [4.1, 3.05, 9.23], "O44": [5.65, 4.88, 3.05], "O45": [2.1, 9.95, 4.53], "O46": [4.38, 1.22, 3.11], "O47": [7.52, 4.49, 5.12], "O48": [7.16, 6.29, 1.75], "O49": [10.11, 3.73, 4.89], "O52": [3.15, 9.27, 2.27], "O54": [3.42, 2.36, 7.76], "O58": [5.71, 8.3, 1.48], "O62": [7.1, 4.9, 10.46], "O66": [8.45, 1.98, 6.14], "O73": [9.86, 6.63, 1.2], "O74": [8.28, 7.25, 6.38], "O75": [7.14, 5.7, 8.2], "O77": [4.37, 4.76, 9.03], "O78": [4.82, 5.82, 0.31], "O80": [6.81, 9.93, 10.41], "O89": [5.19, 2.94, 4.68], "O93": [2.15, 2.65, 4.92], "O96": [1.95, 1.33, 2.41], "O97": [9.87, 4.7, 10.44], "O102": [5.58, 2.24, 9.54], "O106": [4.41, 0.21, 0.42], "O107": [6.69, 7.01, 4.3], "O108": [6.0, 2.91, 1.6], "O109": [3.95, 6.77, 2.91], "Sn110": [6.93, 2.59, 7.58]}}]}